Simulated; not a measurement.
{"formula": "CrTaTe4", "space_group": "C2/m", "property": "Bader charges", "method": {"name": "r²SCAN+rVV10, with Bader's analysis of the density", "program": "our DFT code", "known_error": "In our tests on over 100 crystals, our DFT code's and VASP's mean charges of an element differed by 0.01 e in the median, and by about 0.3 e at most, in perchlorates, where our DFT code's match a calculation with all the electrons."}, "notes": ["A Bader charge is not an oxidation state: in a salt it's usually smaller, and in an alloy it also counts how the atoms share the space.", "Our own script averages the atoms' charges, and gives any maximum of the density on a bond between two like atoms of a non-metal or metalloid to those atoms.", "Electrons between the atoms, as in an electride, count as an atom's unless the density has a maximum there.", "The values leave out spin–orbit coupling.", "The remaining notes are on the crystal's structure and ground state.", "r²SCAN+rVV10 can give a metal moments that are too large, or that the real one lacks, and can choose the wrong order."], "values": {"mean_charges_e": {"Cr": 0.98, "Ta": 1.44, "Te": -0.6}, "mean_basin_volumes_Å3": {"Cr": 11.9, "Ta": 15.6, "Te": 34.7}}, "structure": {"cell": {"a": 14.995, "b": 3.773, "c": 6.525, "beta": 115.72}, "sites": [["Cr", "2a", 0, 0, 0], ["Ta", "2d", 0, 0.5, 0.5], ["Te", "4i", 0.1268, 0, 0.4518], ["Te", "4i", 0.376, 0, 0.0377]], "relaxed_in": "r²SCAN+rVV10", "starting_structure": "a calculated one from the Alexandria database"}, "ground_state": {"method": "r²SCAN+rVV10", "program": "our DFT code", "energy_above_hull_meV_per_atom": 18, "magnetic_order": "antiferromagnetic"}, "notes_on_the_results": {"notes": ["The remaining notes are on the crystal's structure and ground state.", "Spin–orbit coupling takes the ground state's density of states at the Fermi level from 0.13 to 0.17 per eV per atom."]}, "run_times": {"this_property": ["Our DFT code, r²SCAN+rVV10 single point with Bader charges (12 atoms, 320 k-points, spin-polarised): 58 s on 16 vCPUs (AMD EPYC)."]}}